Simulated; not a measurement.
{"formula": "LiCrMo2O8", "space_group": "P-1", "property": "lattice thermal conductivity", "of": {"temperature_K": 300}, "method": {"name": "the phonons' Boltzmann equation with three-phonon, four-phonon and isotope scattering but none by spins, and wave-like tunnelling between branches, on forces from r²SCAN+U", "program": "The DFT code, phono3py 4.13 and FourPhonon 1.3, with our own scripts for the force constants", "known_error": "In our test of r²SCAN near 300 K on 7 crystals with such strongly damped phonons, it was typically a factor of 1.4 from the measured value, and mostly too low. None of those was a metal or a magnet, or held hydrogen."}, "notes": ["The crystal is taken as perfectly ordered, and any mixing of its elements on one kind of site, as in a solid solution, would usually lower the conductivity, and greatly if their masses differ widely.", "The conductivity is a mean over directions, for the perfect lattice as it is at 0 K, whether or not that survives to this temperature.", "The force constants were fitted to the forces in 70 randomly displaced supercells, with Born charges found by perturbation theory with PBEsol+U, on the crystal as relaxed in that, with a U of 2.8 eV on Cr and 4.38 eV on Mo.", "The forces are those of the antiferromagnetic state that was calculated, at 0 K. Heat that the spins carry is left out, and so is their scattering of phonons. That scattering would lower the lattice's part, above all where the spins are disordered. In our test at 300 K, MnF₂, MnO and MnTe, and NiO and Fe₂O₃ with a U, came out at 0.7 to 1.4 times their measured conductivities, but Cr₂O₃ at 3.4 times.", "The strongest bonds set the cubic forces' share, which says little of a loosely held atom.", "The carriers' medians are weighted by the heat that each mode carries, and that of the free path needn't be the product of the other two. These medians follow whichever modes still carry the heat, so more scattering can raise them.", "Branches are counted from the lowest at each wavevector.", "The phonons' mesh has 245 wavevectors, and a listed mode's share of the heat is that of all its equivalent wavevectors together. The modes nearest Γ also stand for the longer waves that the mesh misses, so their shares, and those of the lowest frequencies, depend on the mesh. The four-phonon rates are sampled at random, so the lifetime and share of a mode that is scattered mostly that way can be far off.", "Tunnelling between branches is in the conductivity, and is left out of the shares of the heat and of the medians.", "An element's sites are numbered in the order in which the structure lists them.", "The heat capacity and the diffusivity too are the vibrations' alone.", "Wavevectors q are in the reciprocal axes of the conventional cell.", "The remaining notes are on the crystal's structure and ground state.", "In our tests on oxides, the gap in r²SCAN with a U missed measured ones by 0.5 eV on average, and was about as often too wide as too narrow.", "r²SCAN+U can choose the wrong magnetic order, or give one to a crystal that really has none."], "caution": "Some of these results are doubtful; see the notes after them.", "values": {"conductivity_W_per_m_K": 1.8, "conductivity_by_axis_W_per_m_K": {"a": 1.9, "b": 1.9, "c": 1.7}, "principal_conductivities_W_per_m_K": [1.7, 1.7, 2.0], "isotopically_pure_conductivity_W_per_m_K": 1.8, "conductivity_in_100_nm_grains_W_per_m_K": 1.6, "conductivity_by_axis_within_one_100_nm_grain_W_per_m_K": {"a": 1.7, "b": 1.6, "c": 1.5}, "frequency_below_which_heat_is_carried_in_100_nm_grains_cm-1": {"50%": 60, "90%": 400}, "percent_of_heat_by_the_lowest_three_branches_in_100_nm_grains": 57, "lattice_thermal_diffusivity_mm2_per_s": 0.78, "isochoric_heat_capacity_MJ_per_m3_K": 2.33, "heat_carriers": {"median_free_path_nm": 12, "median_speed_km_per_s": 2.6, "median_lifetime_ps": 3.6, "percent_of_heat_capacity_that_carries_half_the_heat": 0.66}, "frequency_below_which_heat_is_carried_cm-1": {"50%": 52, "90%": 356}, "percent_of_heat_by_frequency_cm-1": {"0 to 100": 71, "100 to 200": 11, "200 to 300": 5, "300 to 400": 5, "400 to 500": 1, "500 to 600": 1, "600 to 700": 2, "over 700": 4}, "percent_of_heat_by_branch": {"1": 23, "2": 25, "3": 16, "4": 2, "5": 2, "6": 2, "7 to 72": 29}, "modes_that_carry_the_most_heat": [{"branch": 2, "at": "q = (0, 0, 1/5)", "equivalent_wavevectors": 2, "frequency_cm-1": 28, "speed_km_per_s": 3.3, "lifetime_ps": 25, "percent_of_heat": 4.8}, {"branch": 2, "at": "q = (0, 1/7, 0)", "equivalent_wavevectors": 2, "frequency_cm-1": 21, "speed_km_per_s": 3.1, "lifetime_ps": 28, "percent_of_heat": 3.3}, {"branch": 1, "at": "q = (0, 0, 1/5)", "equivalent_wavevectors": 2, "frequency_cm-1": 23, "speed_km_per_s": 3.3, "lifetime_ps": 15, "percent_of_heat": 3.0}, {"branch": 1, "at": "q = (1/7, 0, 0)", "equivalent_wavevectors": 2, "frequency_cm-1": 20, "speed_km_per_s": 2.5, "lifetime_ps": 32, "percent_of_heat": 2.9}, {"branch": 3, "at": "q = (0, 1/7, −1/5)", "equivalent_wavevectors": 2, "frequency_cm-1": 57, "speed_km_per_s": 5.2, "lifetime_ps": 6.6, "percent_of_heat": 2.6}, {"branch": 1, "at": "q = (0, 1/7, 0)", "equivalent_wavevectors": 2, "frequency_cm-1": 17, "speed_km_per_s": 2.6, "lifetime_ps": 29, "percent_of_heat": 2.4}, {"branch": 3, "at": "q = (1/7, 0, 0)", "equivalent_wavevectors": 2, "frequency_cm-1": 46, "speed_km_per_s": 5.3, "lifetime_ps": 5.5, "percent_of_heat": 2.1}, {"branch": 2, "at": "q = (1/7, 0, 0)", "equivalent_wavevectors": 2, "frequency_cm-1": 26, "speed_km_per_s": 3.1, "lifetime_ps": 16, "percent_of_heat": 2.1}], "heat_capacity_weighted_anharmonic_linewidth_percent_of_frequency": 4.5, "cubic_forces_at_classical_thermal_displacements_percent_of_harmonic": 14, "four_phonon_percent_of_heat_carrying_phonons_scattering": 18, "tunnelling_percent_of_conductivity": 28}, "structure": {"cell": {"a": 6.704, "b": 7.147, "c": 7.251, "alpha": 91.08, "beta": 110.11, "gamma": 105.51}, "sites": [["Li", "2i", 0.2268, 0.0495, 0.2443], ["Cr", "2i", 0.4088, 0.6006, 0.8231], ["Mo", "2i", 0.176, 0.5313, 0.2815], ["Mo", "2i", 0.3315, 0.0747, 0.7834], ["O", "2i", 0.0936, 0.9821, 0.8327], ["O", "2i", 0.1167, 0.5529, 0.8502], ["O", "2i", 0.2402, 0.5346, 0.5389], ["O", "2i", 0.2493, 0.0755, 0.5329], ["O", "2i", 0.282, 0.7714, 0.2427], ["O", "2i", 0.3087, 0.3657, 0.2194], ["O", "2i", 0.4234, 0.3393, 0.8887], ["O", "2i", 0.4802, 0.8863, 0.8405]], "relaxed_in": "r²SCAN+U (U = 1 eV on Cr and 2.7 eV on Mo)", "starting_structure": "a calculated one from the Materials Project"}, "ground_state": {"method": "r²SCAN+U", "program": "dft", "energy_above_hull_meV_per_atom": 0, "magnetic_order": "antiferromagnetic"}, "notes_on_the_results": {"notes": ["The direction of the lowest principal value lies 27° from the normal to a and c.", "The conductivity would be 18% higher without four-phonon scattering, and unchanged in the relaxation-time approximation.", "Our own correction for the longest sound waves, which phono3py's mesh samples poorly, gives 13% of the conductivity.", "The grains' walls are taken to scatter every phonon. The conductivity in grains includes 0.51 W/(m K) of tunnelling, which was calculated again with the walls' scattering added to the modes' widths. The values by axis within one grain include tunnelling.", "Tunnelling isn't calculated again for the mean values without four-phonon scattering and with one isotope of each element, but is held at 0.51 W/(m K).", "By the fitted force constants, the lowest optical mode at Γ is 76 cm⁻¹, with 54% of its kinetic energy on Mo (35% on Mo2 and 19% on Mo1) and 41% on O (11% on O4 and 11% on O1); and the lowest mode of the waves that double the cell, at q = (0, 1/2, 1/2), is 48 cm⁻¹, moving the atoms mostly along c, with 56% of its kinetic energy on Mo (54% on Mo2) and 35% on O. A mode can be low because its atoms are heavy, so these shares needn't show which atom is held most loosely.", "At 300 K its phonons are strongly damped. Heat then also shifts their frequencies, which is left out, and can change the value by a third or more.", "A separate calculation of its harmonic spectrum, by frozen waves, found no imaginary mode at its own wavevectors."]}, "run_times": {"this_property": ["Drawing of randomly displaced supercells: 9 s on 4 vCPUs (Intel Xeon).", "r²SCAN+U single point, 74 runs (spin-polarised): from 17 s (144 atoms, 2 k-points) to 5.4 min (240 atoms, 4 k-points) on 16 vCPUs, summing to 1.9 h.", "PBEsol+U single point, 2 runs (48 atoms, spin-polarised): 12 s (18 k-points) and 44 s (75 k-points) on 16 vCPUs (AMD EPYC).", "PBEsol+U relaxation (48 atoms, 18 k-points, spin-polarised, 9 steps): 51 s on 16 vCPUs (AMD EPYC).", "PBEsol+U single point with band energies, 3 runs (48 atoms, 75 k-points, spin-polarised): from 72 s (bands at 15 k-points) to 1.7 min (bands at 77 k-points) on 16 vCPUs (AMD EPYC), summing to 4.2 min.", "PBEsol+U DFPT permittivity and Born charges with their ground state (48 atoms, 32 k-points, further k-points of its own for the field's response, spin-polarised): 6.2 min on 16 vCPUs (Intel Xeon).", "phono3py and FourPhonon, phonon Boltzmann transport with three-phonon scattering and randomly sampled four-phonon processes, after a fit of force constants to given forces (24 atoms, 245 three-phonon q-points): 18 min on 16 vCPUs (Intel Xeon).", "Together these used 39 vCPU-hours."]}}